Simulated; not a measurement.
{"formula": "Co12P7", "space_group": "P-6", "property": "magnetic moments under pressure", "method": {"name": "r²SCAN, from cells of slightly less and more volume with the shape and atoms relaxed, at 0 K", "program": "dft", "known_error": "In our tests of r²SCAN on three strongly magnetic metals, the net moment's fall with pressure was within 12% of the measured one in two of them, but three times too small in YFe₂, and in 29 crystals whose d ln m/d ln V was 1 or more, another meta-GGA found no magnetic order in half, and typically differed by a factor of two in the rest."}, "notes": ["The remaining notes are on the crystal's structure and ground state.", "r²SCAN puts the magnetic metals Cr, Fe and Co too low in energy beside many of their compounds, so one that has been made can seem unstable, most of all where that element is among its competing phases.", "r²SCAN can give a metal moments that are too large, or that the real one lacks, and can choose the wrong order."], "values": {"log_moment_slope_with_log_volume": 2.19, "hydrostatic_bulk_modulus_GPa": 215}, "structure": {"cell": {"a": 8.349, "c": 3.326}, "sites": [["Co", "3j", 0.0097, 0.265, 0], ["Co", "3j", 0.1332, 0.6314, 0], ["Co", "3k", 0.192, 0.1928, 0.5], ["Co", "3k", 0.5276, 0.1351, 0.5], ["P", "1a", 0, 0, 0], ["P", "3j", 0.4421, 0.2806, 0], ["P", "3k", 0.1579, 0.4477, 0.5]], "relaxed_in": "r²SCAN", "starting_structure": "a calculated one from the Open Quantum Materials Database"}, "ground_state": {"method": "r²SCAN", "program": "dft", "energy_above_hull_meV_per_atom": 71, "magnetic_order": "antiferromagnetic"}, "notes_on_the_results": {"notes": ["With 2% less and more volume (steps of 0.02 in ln V), and the shape and atoms relaxed, in the same magnetic order, the pressure changes by +4.50 and −4.09 GPa, which is a bulk modulus of 215 GPa. Each 1% of volume changes a by 0.36% and c by 0.28%.", "The integral of the spin density's size, which is 0.33 μB per atom, changes by −4.43% when squeezed and by +4.35% when stretched, so d ln m/d ln V is 2.19."]}, "run_times": {"this_property": ["r²SCAN relaxation in a fixed cell, 5 runs (38 atoms, 288 k-points, spin-polarised): from 2.9 min (2 steps) to 7.1 min (5 steps) on 16 vCPUs, summing to 24 min."]}}